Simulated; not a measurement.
{"formula": "SrYAl", "space_group": "Cmcm", "property": "plasma frequency and Fermi velocity", "method": {"name": "r²SCAN", "program": "The DFT code and BoltzTraP2 26.3.1", "known_error": "In our tests on 28 metals, its plasma frequencies missed the measured ones by 13% in the median and were mostly too high, most of all in the magnets Fe and FeSn, at 1.7 and 2.6 times the measured."}, "notes": ["BoltzTraP2 interpolated the bands from 440 irreducible k-points. The sums over the Fermi surface are at 300 K, without spin–orbit coupling. The plasma frequency is Drude's, unscreened. All electrons are taken to have one mean free path λ, which isn't calculated. Correlations that make electrons heavier are left out.", "These are the figures of the magnetic order that is given, and can change much with that order.", "The remaining notes are on the crystal's structure and ground state.", "r²SCAN can give a metal moments that are too large, or that the real one lacks, and can choose the wrong order."], "caution": "The crystal's structure or ground state is in some doubt; see the notes after the results.", "structure": {"cell": {"a": 4.415, "b": 23.007, "c": 4.21}, "sites": [["Sr", "4c", 0, 0.1823, 0.25], ["Y", "4c", 0, 0.4364, 0.25], ["Al", "4c", 0, 0.0354, 0.25]], "relaxed_in": "r²SCAN", "starting_structure": "a calculated one from the Alexandria database"}, "values": {"plasma_frequency_eV": 2.66, "rms_fermi_velocity_1e5_m_per_s": 3.65, "resistivity_times_mean_free_path_1e-16_ohm_m2": 27.9, "lowest_plasma_frequency_eV": 1.22, "highest_plasma_frequency_eV": 3.33, "resistivity_times_mean_free_path_along_best_axis_1e-16_ohm_m2": 17.5, "resistivity_times_mean_free_path_along_worst_axis_1e-16_ohm_m2": 100, "spin_polarisation_of_current_percent": -12}, "ground_state": {"method": "r²SCAN", "program": "dft", "energy_above_hull_meV_per_atom": 74, "magnetic_order": "ferromagnetic", "kind_of_order_is_decided_in_this_method": false}, "notes_on_the_results": {"notes": ["The plasma frequency is 3.33 eV along c, 2.94 along a and 1.22 along b, with a root mean square of 2.66.", "The resistivity times λ is 17.5 × 10⁻¹⁶ Ω m² along c, 24.8 along a and 100 along b, with a harmonic mean of 27.9.", "The mean plasma frequency is 1.77 eV for the majority spin and 1.99 eV for the minority spin, which add in squares. In these sums the two spins have 0.42 and 0.30 states per eV and atom, with root-mean-square velocities of 3.18 and 4.21 × 10⁵ m/s. With one relaxation time, the current's spin polarisation is 12%, in favour of the minority spin.", "The remaining notes are on the crystal's structure and ground state.", "The magnetic order is undecided, since the lowest states are too close to rank with confidence."]}, "run_times": {"this_property": ["r²SCAN single point with band energies, 8 runs (6 atoms, 480 k-points, spin-polarised): from 19 s (bands at 80 k-points) to 30 s (bands at 440 k-points) on 16 vCPUs (AMD EPYC), summing to 3.4 min.", "BoltzTraP2, band interpolation and Boltzmann transport, 3 runs (6 atoms, 11 bands): from 4 s (80 irreducible k-points) to 9 s (440 irreducible k-points) on 4 vCPUs (Intel Xeon), summing to 18 s.", "Together these used 56 vCPU-minutes."]}}